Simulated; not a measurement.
{"formula": "VWO4", "space_group": "Pna2_1", "property": "magnetic ground state among collinear orders", "method": {"name": "r²SCAN+U (U = 1 eV on V and 3 eV on W)", "program": "dft", "known_error": "On oxides and halides with a U in our tests, it told rightly whether a magnet has a net moment or is an antiferromagnet in 158 of 184, missed measured ordered moments by 0.3 μB on average, and gave an order to 10 of 11 that really have none. Its competing phases and elements may have used any of our builds. Put on one zero, their energies agreed within 0.13 meV per atom in nine of ten, but about one magnetic run in fifty ended in another state."}, "notes": ["The moments are spins alone, and a site's is that within a sphere whose radius is about 0.4 of its atom's shortest bond. That holds only a third to three quarters of a 4d or 5d ion's spin.", "A label such as O4 counts that element's sites, in the structure's order.", "The values with spin–orbit coupling rest on a further run, with no atom moved and the spins started along c. All the others leave it out.", "The gap in r²SCAN+U may be too narrow, but a U on Mo or W can also open a gap in a crystal that is really a metal.", "The magnetic orders were compared without spin–orbit coupling, which is strong on W, and can change which is lowest."], "caution": "Some of these results are doubtful; see the notes after them.", "structure": {"cell": {"a": 4.9, "b": 11.558, "c": 4.509}, "sites": [["V", "4a", 0.2492, 0.1865, 0], ["W", "4a", 0.2469, 0.9278, 0.0039], ["O", "4a", 0.072, 0.0585, 0.7689], ["O", "4a", 0.077, 0.3131, 0.759], ["O", "4a", 0.0796, 0.5571, 0.7312], ["O", "4a", 0.0883, 0.8173, 0.7508]], "relaxed_in": "r²SCAN+U (U = 1 eV on V and 3 eV on W)", "starting_structure": "a calculated one from the Materials Project"}, "values": {"magnetic_order": "ferromagnetic", "kind_of_order_is_decided_in_this_method": true, "net_moment_μB_per_formula_unit": 3.0, "magnetisation_T": 0.55, "site_moments_μB": {"V": 1.52, "W": 0.5, "O4": -0.04}, "with_spin_orbit": {"sizes_of_spin_moments_μB": {"V": 1.52, "W": 0.49}, "net_spin_moment_μB_per_formula_unit": 2.98}, "without_it_on_the_same_k_points": {"sizes_of_spin_moments_μB": {"V": 1.52, "W": 0.5}, "net_spin_moment_μB_per_formula_unit": 3.0}, "list_of_orders": [{"order": "parallel spins", "energy_meV_per_magnetic_atom": 0}, {"order": "spins opposed in none of the V–V pairs at 2.86 Å, all of the V–W pairs at 2.99 Å, none at 3.59 Å, all of the W–W pairs at 3.70 Å and all at 3.74 Å", "energy_meV_per_magnetic_atom": 12.8}, {"order": "spins opposed in all of the V–V pairs at 2.86 Å, none of the V–W pairs at 2.99 Å, 2/5 at 3.59 Å, none of the W–W pairs at 3.70 Å and none at 3.74 Å", "energy_meV_per_magnetic_atom": 14.9}, {"order": "V opposed to W (spins opposed in none of the V–V pairs at 2.86 Å, all of the V–W pairs at 2.99 Å, all at 3.59 Å, none of the W–W pairs at 3.70 Å and none at 3.74 Å) (0.4 μB on W)", "energy_meV_per_magnetic_atom": 48}]}, "ground_state": {"method": "r²SCAN+U", "program": "dft", "energy_above_hull_meV_per_atom": 48}, "notes_on_the_results": {"notes": ["By their coarse meshes of k-points, the list's energies can be several meV off.", "The crystal's structure is within 0.1 Å of space group Pbcn.", "The crystal's relaxation began in space group P1 with 24 atoms in the primitive cell, and ended within 0.03 Å of the higher symmetry of space group Pna2_1.", "The crystal lies 48 meV per atom above another structure of this formula, one built by analogy with a form of CrWO₄, in space group Cmmm.", "This is the lowest state found from 28 collinear starts. The list's distances and energies, per V or W atom, are from rougher runs with fewer k-points, on the structure relaxed from parallel spins. The list leaves out further states, from +21 up.", "The electrons with a U may settle in several states, and this is the lowest that a search found in this cell."]}}